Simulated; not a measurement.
{"formula": "Ba3YSb2O9", "space_group": "P-3m1", "property": "Bader charges", "method": {"name": "r²SCAN, with Bader's analysis of the density", "program": "our DFT code", "known_error": "In our tests on over 100 crystals, our DFT code's and VASP's mean charges of an element differed by 0.01 e in the median, and by about 0.3 e at most, in perchlorates, where our DFT code's match a calculation with all the electrons."}, "notes": ["Sites are numbered by element in the order of the structure's list, and are given only where an element's atoms differ by 0.05 e or more.", "A Bader charge is not an oxidation state: in a salt it's usually smaller, and in an alloy it also counts how the atoms share the space.", "Our own script averages the atoms' charges, and gives any maximum of the density on a bond between two like atoms of a non-metal or metalloid to those atoms.", "Electrons between the atoms, as in an electride, count as an atom's unless the density has a maximum there.", "The values leave out spin–orbit coupling."], "caution": "The crystal's structure or ground state is in some doubt; see the notes after the results.", "structure": {"cell": {"a": 5.985, "c": 7.308}, "sites": [["Ba", "1a", 0, 0, 0], ["Ba", "2d", "1/3", "2/3", 0.3282], ["Y", "1b", 0, 0, 0.5], ["Sb", "2d", "1/3", "2/3", 0.8324], ["O", "3e", 0.5, 0, 0], ["O", "6i", 0.1748, 0.8252, 0.6765]], "relaxed_in": "r²SCAN", "starting_structure": "a calculated one from the Alexandria database"}, "values": {"mean_charges_e": {"Ba": 1.59, "Y": 2.22, "Sb": 2.71, "O": -1.38}, "charges_of_unlike_sites_e": {"O1": -1.34, "O2": -1.4}, "mean_basin_volumes_Å3": {"Ba": 22.9, "Y": 11.8, "Sb": 10.2, "O": 14.0}}, "ground_state": {"method": "r²SCAN", "program": "our DFT code", "energy_above_hull_meV_per_atom": 62, "magnetic_order": "none"}, "notes_on_the_results": {"notes": ["The remaining notes are on the crystal's structure and ground state.", "The ground state's Fermi level lies about 1.7 eV above a gap of about 1.5 eV, with 1 electron between them for every 15 atoms.", "By the formula's charges, its Sb has a partly filled s shell, so in the real crystal those ions may split into two valences and open a gap. In our tests BaBiO₃, SrBiO₃ and BiO₂ were metals with one Bi site, but had gaps in lower forms with two."]}, "run_times": {"this_property": ["Our DFT code, r²SCAN single point with Bader charges (15 atoms, 525 k-points): 9 s on 16 vCPUs (AMD EPYC)."]}}